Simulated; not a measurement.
{"material": "CaSi on AlGaAs₂(001)", "family": "semiconductors under one contact", "design": {"semiconductor": "AlGaAs2", "face": "(001)", "contact": "CaSi"}, "name": "CaSi on AlGaAs₂(001)", "semiconductor": "AlGaAs2", "semiconductor_face": "(001)", "contact": "CaSi", "contact_structure": "CrB type", "contact_space_group": "Cmcm", "spin": "none, so any magnetic order is left out", "terminating_element": null, "segregated_element": null, "method": "Periodic cells of alternating semiconductor and contact, each with two interfaces and its own orientation of the contact, which takes the strain. The learned potential PET-MAD chose each cell's endings and arrangement. Our DFT code then relaxed all but the semiconductor's middle in r²SCAN (PAW, 480 eV). A barrier joins r²SCAN's Fermi level to the bulk's HSE06 band edges through the electrostatic potential in that middle, with spin–orbit coupling in the valence edge. It and the interface energy are means of the cell's two interfaces. The interface energy is against the bulk semiconductor and the strained contact, whose strain energy is the learned potential's, at the chemical potentials given, which are in the middle of any range that is left free, and against the pure element for any added atoms. That with no reservoir has each cell at the potentials that favour it least, of those that the two crystals allow with the difference between the two mixed elements held as given. A relaxation has settled once its forces are under 0.12 eV/Å and the next step promises under 0.03 eV, or once they are under 0.35 eV/Å and two steps have gained under 0.03 eV.", "check_against_measurements": {"summary": "The calculated electron barriers were compared with 84 published values, for cleanly laid metals and a few silicides on 16 semiconductors, and their difference between two semiconductors under one contact was 0.42 eV off (root mean square), or 0.38 eV without two partly finished cases. Diamond, SiC, GaN and ZnO were then set aside, as their barriers had been 0.6 to 1.2 eV off in separate checks of changing the contact, and on the other eleven it was 0.30 eV off, against 0.58 eV for predicting none, with barriers that were 0.16 eV too low on average, and nearly 0.4 eV on ZnS, ZnTe and CdTe. The difference between two contacts on one III–V crystal was worse than predicting none, and so was that between two nitrides or other such compounds on Si or Ge. On Ge, counting a later comparison, six of the seven contacts that were calculated under 0.35 eV measure 0.49 to 0.60. The ordered alloys, InAs, GaSb, AlSb, AlP, BP, BAs, BeTe, CdSe, the polar faces of CdS, compound contacts on any of these but Si and Ge, hole barriers, interface energies and the effect of changing the face are unchecked.", "properties": {"electron barrier": {"bar": "missed, with an error in a change of 0.42 eV, against a bar of 0.40 and 1.50 for predicting no change, once two partly finished cases are counted", "least_change_taken_as_resolved": "0.45 eV"}}, "failed": {"a barrier's change between two contacts on one III–V crystal": "an error in a change of 0.22 eV, against a bar of 0.40 and 0.17 for predicting no change", "a barrier's change between two nitrides or other such compounds on Si or Ge": "an error in a change of 0.36 eV, against a bar of 0.40 and 0.26 for predicting no change"}}, "notes": ["arsenic's chemical potential is against its layers as r²SCAN relaxed them, which lie much further apart than in grey arsenic", "every interface is clean and at 0 K; the search lets the outer 3 to 4 Å of each crystal mix, which for a reactive metal can take up most or all of the contact, as that may be only 11 Å thick", "the search is short and can miss the lowest arrangement, and the barriers have no image lowering or band bending", "the k-mesh is shifted to leave out the zone's centre, so states at a band's very edge aren't sampled; a negative barrier means that the Fermi level lies in the band, and its size is rough", "VASP supplied the band edges' small steps from the k-mesh to the true extrema, and the spin–orbit shift", "the two mixed elements' chemical potentials differ as the energies of formation of AlAs and GaAs do, or as nearly as the contact allows", "AlGaAs₂ is an ordered crystal, which stands for the alloy with equal parts", "a parent compound's calculated gap is 0.2 to 0.4 eV too narrow, so this crystal's is probably narrower than the real alloy's"], "caution": "Some of these results are doubtful; see the notes after them.", "electron_barrier_eV": 0.78, "hole_barrier_eV": 0.96, "hse06_band_gap_eV": 1.74, "interface_energy_J_per_m2": -0.45, "interface_energy_with_no_reservoir_J_per_m2": 0.28, "values_are": "means over the cells", "cells_without_a_result": 0, "barrier_standard_error_eV": 0.29, "barrier_standard_error_is": "from the difference between a cell's two interfaces", "chemical_potentials_against_the_elements_eV": {"Al": -0.79, "Ga": -0.45, "As": -0.45, "Ca": -0.61, "Si": -0.61}, "cells": [{"contact_face": "(110)", "contact_strains_percent": [-2.3, -2.9], "area_angstrom2": 64.5, "formula": "Al15As35Ca25Ga16Si18", "electron_barrier_eV": 0.94, "hole_barrier_eV": 0.8, "interface_energy_J_per_m2": -0.47, "rough_electron_barriers_at_the_semiconductors_upper_and_lower_faces_from_the_field_in_its_middle_eV": [0.1, 1.78], "k_mesh": [6, 2, 1], "largest_force_eV_per_angstrom": 0.063, "relaxation_settled": true, "thickest_mixed_layer_angstrom": 3.7, "contact_atoms": 43, "contact_atoms_over_3.6_angstrom_from_the_semiconductors": 27, "structure_from_the_learned_potential": {"lattice_angstrom": [[4.015, 4.015, 0.0], [-8.029, 8.029, 0.0], [3.742, -1.033, 39.368]], "species": ["Si", "Si", "Si", "Si", "Si", "Si", "Ca", "Ca", "Ca", "Ca", "Ca", "As", "As", "As", "As", "Ca", "Al", "Al", "Al", "As", "As", "As", "As", "Ga", "Ga", "Ga", "Ga", "As", "As", "As", "As", "Al", "Al", "Al", "Al", "As", "As", "As", "As", "Ga", "Ga", "Ga", "Ga", "As", "As", "As", "As", "Al", "Al", "Al", "Al", "As", "As", "As", "As", "Ga", "Ga", "Ga", "Ga", "As", "As", "As", "As", "Al", "Al", "Al", "Al", "As", "As", "As", "As", "Ca", "Ga", "Ga", "Ga", "Ca", "As", "As", "As", "Ca", "Ca", "Ga", "Ca", "Ca", "Ca", "Si", "Si", "Si", "Si", "Si", "Si", "Ca", "Ca", "Ca", "Ca", "Ca", "Ca", "Si", "Si", "Si", "Si", "Si", "Si", "Ca", "Ca", "Ca", "Ca", "Ca", "Ca"], "cartesian_positions_angstrom": [[-0.937, 5.114, -15.834], [-3.633, 7.84, -15.667], [1.766, 2.439, -15.575], [-3.194, 5.534, -15.262], [-0.562, 2.844, -15.208], [-5.901, 8.172, -15.085], [-1.054, 7.482, -13.971], [1.268, 4.996, -13.856], [-4.148, 10.206, -13.035], [-4.271, 6.449, -12.566], [-0.003, 2.021, -12.262], [-2.649, 3.427, -12.014], [-2.3, 8.424, -11.708], [-6.183, 8.102, -11.351], [1.964, 3.93, -11.327], [-1.532, 5.763, -10.572], [1.79, 6.008, -9.955], [-2.094, 10.086, -9.895], [-5.984, 10.002, -9.834], [-3.942, 6.001, -8.709], [-0.073, 2.068, -8.575], [-4.03, 10.024, -8.418], [0.012, 6.031, -8.335], [-4.006, 7.912, -7.148], [-4.012, 4.111, -7.127], [-0.019, 0.048, -7.102], [0.005, 4.012, -7.039], [-2.01, 8.027, -5.668], [-6.017, 8.032, -5.68], [2.019, 4.005, -5.633], [-2.022, 4.027, -5.64], [-2.007, 6.022, -4.256], [-2.007, 10.037, -4.256], [2.007, 2.007, -4.256], [2.007, 6.022, -4.256], [0.0, 6.022, -2.844], [-4.015, 6.022, -2.844], [-4.015, 10.037, -2.844], [0.0, 2.007, -2.844], [0.0, 8.029, -1.422], [-4.015, 8.029, -1.422], [0.0, 0.0, -1.422], [0.0, 4.015, -1.422], [-2.007, 8.029, 0.0], [-6.022, 8.029, 0.0], [2.007, 4.015, 0.0], [-2.007, 4.015, 0.0], [-2.007, 6.022, 1.411], [-2.007, 10.037, 1.411], [2.007, 2.007, 1.411], [2.007, 6.022, 1.411], [0.0, 6.022, 2.822], [-4.015, 6.022, 2.822], [-4.015, 10.037, 2.822], [0.0, 2.007, 2.822], [0.0, 8.029, 4.245], [-4.015, 8.029, 4.245], [0.0, 0.0, 4.245], [0.0, 4.015, 4.245], [-1.994, 8.035, 5.651], [-6.028, 8.002, 5.644], [2.008, 3.987, 5.724], [-2.016, 4.038, 5.719], [-5.977, 6.015, 7.037], [1.891, 1.909, 7.081], [-2.046, 6.092, 7.097], [-1.946, 2.014, 7.106], [-3.987, 10.0, 8.343], [-0.02, 6.042, 8.498], [-4.024, 6.048, 8.645], [-0.078, 1.952, 8.772], [2.099, 3.723, 9.664], [-3.615, 8.162, 9.943], [-3.54, 3.945, 9.968], [-0.894, 4.234, 9.98], [-6.613, 7.082, 10.568], [-1.614, 8.062, 11.474], [-5.085, 9.369, 11.625], [0.754, 4.689, 11.932], [-3.679, 5.878, 12.627], [-1.051, 2.608, 12.621], [-6.539, 8.123, 13.376], [2.464, 3.41, 13.845], [-3.046, 9.163, 13.874], [-0.36, 6.404, 13.851], [-2.317, 4.365, 14.988], [-4.991, 7.088, 15.226], [0.432, 1.601, 15.226], [-1.915, 2.03, 15.631], [-4.614, 4.748, 15.683], [-7.302, 7.356, 15.941], [-5.24, 9.425, 17.07], [0.115, 4.077, 16.931], [-2.56, 6.772, 16.949], [-0.459, 0.86, 18.187], [-3.113, 3.534, 18.076], [-5.775, 6.18, 18.196], [1.579, 2.884, 19.396], [-1.082, 5.58, 19.351], [-3.742, 8.214, 19.427], [-6.038, 8.606, 20.01], [-0.728, 3.288, 19.953], [-3.37, 5.919, 19.999], [-3.999, 10.623, 21.239], [1.307, 5.329, 21.21], [-1.344, 7.971, 21.255], [0.781, 2.074, 22.331], [-1.933, 4.758, 22.468], [-4.574, 7.379, 22.518]]}, "structure_relaxed_in_r2scan": {"lattice_angstrom": [[4.015, 4.015, 0.0], [-8.029, 8.029, 0.0], [3.723, -1.025, 39.369]], "species": ["Si", "Si", "Si", "Si", "Si", "Si", "Ca", "Ca", "Ca", "Ca", "Ca", "As", "As", "As", "As", "Ca", "Al", "Al", "Al", "As", "As", "As", "As", "Ga", "Ga", "Ga", "Ga", "As", "As", "As", "As", "Al", "Al", "Al", "Al", "As", "As", "As", "As", "Ga", "Ga", "Ga", "Ga", "As", "As", "As", "As", "Al", "Al", "Al", "Al", "As", "As", "As", "As", "Ga", "Ga", "Ga", "Ga", "As", "As", "As", "As", "Al", "Al", "Al", "Al", "As", "As", "As", "As", "Ca", "Ga", "Ga", "Ga", "Ca", "As", "As", "As", "Ca", "Ca", "Ga", "Ca", "Ca", "Ca", "Si", "Si", "Si", "Si", "Si", "Si", "Ca", "Ca", "Ca", "Ca", "Ca", "Ca", "Si", "Si", "Si", "Si", "Si", "Si", "Ca", "Ca", "Ca", "Ca", "Ca", "Ca"], "cartesian_positions_angstrom": [[-0.941, 5.091, -15.819], [-3.607, 7.826, -15.706], [1.77, 2.451, -15.61], [-3.192, 5.54, -15.264], [-0.547, 2.83, -15.201], [-5.86, 8.196, -15.114], [-1.038, 7.493, -13.955], [1.297, 5.001, -13.838], [-4.158, 10.234, -12.965], [-4.295, 6.489, -12.577], [-0.015, 2.036, -12.21], [-2.677, 3.418, -11.997], [-2.298, 8.433, -11.708], [-6.217, 8.097, -11.314], [1.963, 3.919, -11.318], [-1.561, 5.782, -10.556], [1.789, 5.991, -9.945], [-2.092, 10.086, -9.873], [-5.975, 9.994, -9.804], [-3.943, 6.001, -8.69], [-0.078, 2.062, -8.572], [-4.022, 10.02, -8.401], [0.012, 6.027, -8.33], [-4.009, 7.915, -7.135], [-4.012, 4.107, -7.124], [-0.026, 0.045, -7.097], [-0.004, 4.009, -7.04], [-2.01, 8.026, -5.668], [-6.023, 8.032, -5.677], [2.013, 4.005, -5.634], [-2.024, 4.025, -5.64], [-2.007, 6.022, -4.256], [-2.007, 10.037, -4.256], [2.007, 2.007, -4.256], [2.007, 6.022, -4.256], [0.0, 6.022, -2.844], [-4.015, 6.022, -2.844], [-4.015, 10.037, -2.844], [0.0, 2.007, -2.844], [0.0, 8.029, -1.422], [-4.015, 8.029, -1.422], [0.0, 0.0, -1.422], [0.0, 4.015, -1.422], [-2.007, 8.029, 0.0], [-6.022, 8.029, 0.0], [2.007, 4.015, 0.0], [-2.007, 4.015, 0.0], [-2.007, 6.022, 1.411], [-2.007, 10.037, 1.411], [2.007, 2.007, 1.411], [2.007, 6.022, 1.411], [0.0, 6.022, 2.822], [-4.015, 6.022, 2.822], [-4.015, 10.037, 2.822], [0.0, 2.007, 2.822], [0.0, 8.029, 4.245], [-4.015, 8.029, 4.245], [0.0, 0.0, 4.245], [0.0, 4.015, 4.245], [-1.993, 8.038, 5.648], [-6.027, 8.009, 5.643], [2.009, 3.983, 5.724], [-2.015, 4.032, 5.711], [-5.978, 6.022, 7.032], [1.902, 1.91, 7.085], [-2.022, 6.087, 7.088], [-1.945, 2.01, 7.105], [-3.975, 10.012, 8.349], [-0.009, 6.032, 8.497], [-4.01, 6.048, 8.614], [-0.077, 1.948, 8.758], [2.12, 3.704, 9.702], [-3.613, 8.153, 9.921], [-3.555, 3.949, 9.952], [-0.901, 4.219, 9.961], [-6.617, 7.064, 10.615], [-1.611, 8.102, 11.443], [-5.082, 9.338, 11.617], [0.72, 4.678, 11.934], [-3.717, 5.927, 12.668], [-1.094, 2.613, 12.632], [-6.562, 8.125, 13.406], [2.453, 3.381, 13.833], [-3.063, 9.154, 13.892], [-0.399, 6.404, 13.865], [-2.342, 4.368, 14.957], [-4.97, 7.094, 15.228], [0.419, 1.604, 15.228], [-1.92, 2.037, 15.636], [-4.613, 4.762, 15.702], [-7.315, 7.356, 15.954], [-5.251, 9.425, 17.046], [0.115, 4.079, 16.903], [-2.554, 6.774, 16.914], [-0.479, 0.859, 18.184], [-3.126, 3.534, 18.074], [-5.777, 6.182, 18.188], [1.559, 2.877, 19.398], [-1.089, 5.574, 19.345], [-3.746, 8.221, 19.427], [-6.032, 8.619, 20.026], [-0.732, 3.292, 19.979], [-3.364, 5.938, 20.014], [-3.994, 10.631, 21.246], [1.308, 5.331, 21.212], [-1.339, 7.984, 21.242], [0.768, 2.072, 22.353], [-1.934, 4.768, 22.471], [-4.562, 7.387, 22.52]]}}, {"contact_face": "(001)", "contact_strains_percent": [4.1, -4.5], "area_angstrom2": 48.4, "formula": "Al12As27Ca17Ga12Si12", "electron_barrier_eV": 0.82, "hole_barrier_eV": 0.92, "interface_energy_J_per_m2": -0.48, "rough_electron_barriers_at_the_semiconductors_upper_and_lower_faces_from_the_field_in_its_middle_eV": [1.09, 0.55], "k_mesh": [6, 4, 1], "largest_force_eV_per_angstrom": 0.092, "relaxation_settled": true, "thickest_mixed_layer_angstrom": 2.5, "contact_atoms": 29, "contact_atoms_over_3.6_angstrom_from_the_semiconductors": 18, "structure_from_the_learned_potential": {"lattice_angstrom": [[4.015, 4.015, 0.0], [-8.029, 4.015, 0.0], [-2.612, 0.38, 39.469]], "species": ["Ca", "Si", "Ca", "Si", "Si", "Ca", "Ca", "Ca", "As", "As", "As", "Al", "Al", "Al", "As", "As", "As", "Ga", "Ga", "Ga", "As", "As", "As", "Al", "Al", "Al", "As", "As", "As", "Ga", "Ga", "Ga", "As", "As", "As", "Al", "Al", "Al", "As", "As", "As", "Ga", "Ga", "Ga", "As", "As", "As", "Al", "Al", "Al", "As", "As", "As", "Ga", "Ga", "Ga", "As", "Ca", "Ca", "As", "Ca", "Ca", "As", "Si", "Ca", "Si", "Ca", "Si", "Ca", "Ca", "Si", "Si", "Si", "Si", "Ca", "Ca", "Ca", "Ca", "Si", "Si"], "cartesian_positions_angstrom": [[2.127, 2.442, -15.552], [-0.756, 1.417, -15.526], [-2.137, 4.469, -15.4], [-4.978, 3.419, -15.512], [-7.24, 3.722, -14.707], [-4.004, 2.168, -12.637], [-0.029, 1.83, -12.509], [-4.011, 6.075, -12.271], [-1.954, 4.058, -11.632], [1.924, 3.986, -11.528], [-5.983, 4.025, -11.344], [-2.032, 2.007, -9.996], [-1.949, 6.031, -9.899], [1.971, 2.017, -9.869], [-0.052, 2.02, -8.529], [-4.0, 6.028, -8.534], [-3.978, 2.005, -8.51], [-4.013, 8.032, -7.1], [-4.014, 4.029, -7.091], [0.003, 4.012, -7.079], [-6.022, 4.018, -5.679], [2.014, 4.008, -5.674], [-2.007, 4.019, -5.673], [-2.007, 6.022, -4.256], [2.007, 2.007, -4.256], [-2.007, 2.007, -4.256], [0.0, 6.022, -2.844], [-4.015, 6.022, -2.844], [0.0, 2.007, -2.844], [-4.015, 4.015, -1.422], [0.0, 0.0, -1.422], [0.0, 4.015, -1.422], [-6.022, 4.015, 0.0], [2.007, 4.015, 0.0], [-2.007, 4.015, 0.0], [-2.007, 6.022, 1.411], [2.007, 2.007, 1.411], [-2.007, 2.007, 1.411], [0.0, 6.022, 2.822], [-4.015, 6.022, 2.822], [0.0, 2.007, 2.822], [-4.015, 4.015, 4.245], [0.0, 0.0, 4.245], [0.0, 4.015, 4.245], [-6.032, 4.031, 5.654], [2.01, 3.936, 5.676], [-2.0, 4.05, 5.704], [-1.996, 1.957, 6.991], [-2.006, 6.109, 7.11], [-5.972, 5.955, 7.151], [-3.961, 2.169, 8.422], [-0.035, 1.965, 8.475], [-3.974, 5.968, 8.668], [-0.446, 4.15, 9.608], [3.56, 4.026, 9.932], [-3.064, 3.897, 10.066], [1.42, 4.028, 11.269], [-5.072, 5.357, 11.678], [-1.0, 2.449, 11.961], [-7.316, 3.658, 12.253], [-1.638, 6.062, 13.972], [2.204, 4.018, 14.109], [-2.907, 3.198, 14.155], [1.033, 1.154, 14.172], [-4.586, 4.79, 16.025], [-7.468, 3.714, 16.048], [-0.642, 2.81, 16.057], [-3.47, 1.747, 16.112], [2.255, 4.059, 18.004], [-1.781, 6.079, 18.021], [-6.905, 5.096, 18.006], [-2.912, 3.092, 18.055], [-3.476, 7.728, 19.954], [0.527, 5.772, 19.994], [-4.61, 4.768, 20.022], [-0.596, 2.78, 19.979], [2.228, 4.03, 21.833], [-1.776, 6.073, 22.04], [-6.94, 5.053, 21.936], [-2.873, 3.125, 21.968]]}, "structure_relaxed_in_r2scan": {"lattice_angstrom": [[4.015, 4.015, 0.0], [-8.029, 4.015, 0.0], [-2.567, 0.425, 39.483]], "species": ["Ca", "Si", "Ca", "Si", "Si", "Ca", "Ca", "Ca", "As", "As", "As", "Al", "Al", "Al", "As", "As", "As", "Ga", "Ga", "Ga", "As", "As", "As", "Al", "Al", "Al", "As", "As", "As", "Ga", "Ga", "Ga", "As", "As", "As", "Al", "Al", "Al", "As", "As", "As", "Ga", "Ga", "Ga", "As", "As", "As", "Al", "Al", "Al", "As", "As", "As", "Ga", "Ga", "Ga", "As", "Ca", "Ca", "As", "Ca", "Ca", "As", "Si", "Ca", "Si", "Ca", "Si", "Ca", "Ca", "Si", "Si", "Si", "Si", "Ca", "Ca", "Ca", "Ca", "Si", "Si"], "cartesian_positions_angstrom": [[2.108, 2.419, -15.568], [-0.799, 1.446, -15.498], [-2.171, 4.468, -15.423], [-5.002, 3.434, -15.465], [-7.306, 3.677, -14.754], [-3.996, 2.188, -12.684], [-0.019, 1.789, -12.544], [-3.989, 6.089, -12.299], [-1.943, 4.057, -11.576], [1.921, 3.981, -11.481], [-5.963, 4.032, -11.303], [-2.024, 2.005, -9.99], [-1.94, 6.026, -9.89], [1.978, 2.02, -9.855], [-0.048, 2.018, -8.514], [-3.993, 6.032, -8.521], [-3.971, 2.004, -8.499], [-4.007, 8.032, -7.097], [-4.013, 4.028, -7.096], [0.006, 4.012, -7.081], [-6.018, 4.019, -5.675], [2.016, 4.008, -5.671], [-2.007, 4.02, -5.671], [-2.007, 6.022, -4.256], [2.007, 2.007, -4.256], [-2.007, 2.007, -4.256], [0.0, 6.022, -2.844], [-4.015, 6.022, -2.844], [0.0, 2.007, -2.844], [-4.015, 4.015, -1.422], [0.0, 0.0, -1.422], [0.0, 4.015, -1.422], [-6.022, 4.015, 0.0], [2.007, 4.015, 0.0], [-2.007, 4.015, 0.0], [-2.007, 6.022, 1.411], [2.007, 2.007, 1.411], [-2.007, 2.007, 1.411], [0.0, 6.022, 2.822], [-4.015, 6.022, 2.822], [0.0, 2.007, 2.822], [-4.015, 4.015, 4.245], [0.0, 0.0, 4.245], [0.0, 4.015, 4.245], [-6.024, 4.028, 5.636], [2.009, 3.939, 5.664], [-1.999, 4.056, 5.685], [-2.004, 1.964, 6.996], [-1.992, 6.111, 7.121], [-5.969, 5.949, 7.15], [-3.947, 2.202, 8.416], [-0.026, 1.96, 8.46], [-3.97, 5.959, 8.643], [-0.499, 4.172, 9.574], [3.521, 4.015, 9.891], [-3.064, 3.933, 10.102], [1.4, 4.026, 11.243], [-5.086, 5.366, 11.647], [-1.018, 2.434, 11.9], [-7.309, 3.668, 12.234], [-1.658, 6.056, 13.928], [2.199, 4.012, 14.066], [-2.93, 3.175, 14.123], [1.022, 1.164, 14.147], [-4.583, 4.78, 15.995], [-7.476, 3.718, 16.039], [-0.646, 2.803, 16.038], [-3.477, 1.748, 16.103], [2.238, 4.048, 18.014], [-1.789, 6.061, 18.02], [-6.918, 5.068, 17.999], [-2.923, 3.064, 18.045], [-3.487, 7.732, 19.955], [0.517, 5.774, 19.987], [-4.606, 4.758, 20.04], [-0.602, 2.763, 19.995], [2.223, 4.035, 21.852], [-1.778, 6.087, 22.078], [-6.931, 5.041, 21.949], [-2.894, 3.118, 21.982]]}}, {"contact_face": "(110)", "contact_strains_percent": [3.6, 2.9], "area_angstrom2": 96.7, "formula": "Al24As55Ca33Ga24Si24", "electron_barrier_eV": 0.58, "hole_barrier_eV": 1.16, "interface_energy_J_per_m2": -0.39, "k_mesh": [4, 2, 1], "largest_force_eV_per_angstrom": 0.054, "relaxation_settled": true, "thickest_mixed_layer_angstrom": 2.8, "contact_atoms": 57, "contact_atoms_over_3.6_angstrom_from_the_semiconductors": 32, "structure_from_the_learned_potential": {"lattice_angstrom": [[8.029, 0.0, 0.0], [0.0, 12.044, 0.0], [-1.832, -1.607, 39.015]], "species": ["Si", "Si", "Si", "As", "Si", "Si", "Si", "Si", "Si", "Ca", "Ca", "Ca", "Ca", "Ca", "Ca", "Ca", "Ca", "As", "As", "As", "As", "As", "As", "Al", "Al", "Al", "Al", "Al", "Al", "As", "As", "As", "As", "As", "As", "Ga", "Ga", "Ga", "Ga", "Ga", "Ga", "As", "As", "As", "As", "As", "As", "Al", "Al", "Al", "Al", "Al", "Al", "As", "As", "As", "As", "As", "As", "Ga", "Ga", "Ga", "Ga", "Ga", "Ga", "As", "As", "As", "As", "As", "As", "Al", "Al", "Al", "Al", "Al", "Al", "As", "As", "As", "As", "As", "As", "Ga", "Ga", "Ga", "Ga", "Ga", "Ga", "As", "As", "As", "As", "As", "As", "Al", "Al", "Al", "Al", "Al", "Al", "As", "As", "As", "As", "As", "As", "Ga", "Ga", "Ga", "Ga", "Ga", "Ca", "Ga", "As", "As", "As", "As", "Ca", "Ca", "As", "Ca", "Ca", "As", "Ca", "Ca", "Ca", "Ca", "Si", "Si", "Si", "Si", "Si", "Si", "Si", "Si", "Ca", "Ca", "Ca", "Ca", "Ca", "Ca", "Ca", "Ca", "Si", "Si", "Si", "Si", "Si", "Si", "Si", "Si", "Ca", "Ca", "Ca", "Ca", "Ca", "Ca", "Ca", "Ca"], "cartesian_positions_angstrom": [[8.008, 10.538, -15.798], [4.054, 10.535, -15.798], [4.048, 4.29, -15.449], [7.998, 4.318, -15.393], [5.987, 2.832, -15.141], [2.056, 2.891, -15.135], [6.034, 9.199, -15.108], [2.015, 9.322, -15.244], [2.011, 7.524, -13.85], [2.02, 12.138, -14.41], [6.028, 12.076, -14.372], [8.018, 2.363, -12.633], [-0.064, 5.922, -12.587], [4.032, 2.382, -12.625], [4.084, 5.902, -12.608], [4.052, 9.733, -12.668], [-0.03, 9.736, -12.666], [2.005, 12.091, -11.594], [6.022, 12.036, -11.548], [6.022, 7.935, -11.41], [6.029, 4.06, -11.333], [2.004, 4.082, -11.405], [2.009, 8.0, -11.368], [6.026, 1.977, -9.943], [2.007, 2.026, -9.961], [6.024, 10.018, -9.981], [2.007, 10.168, -9.984], [6.024, 6.036, -9.83], [2.009, 5.964, -9.854], [4.01, 1.993, -8.54], [0.008, 1.991, -8.537], [4.011, 10.055, -8.564], [8.034, 10.054, -8.562], [4.008, 6.031, -8.466], [8.039, 6.034, -8.465], [4.015, 0.001, -7.098], [8.032, 12.043, -7.097], [4.014, 4.0, -7.083], [4.006, 8.056, -7.089], [8.033, 4.001, -7.084], [0.011, 8.057, -7.088], [6.024, -0.003, -5.679], [6.024, 4.006, -5.67], [6.023, 8.043, -5.679], [2.01, -0.003, -5.679], [2.009, 4.003, -5.667], [2.01, 8.042, -5.665], [6.022, 10.037, -4.256], [6.022, 2.007, -4.256], [6.022, 6.022, -4.256], [2.007, 10.037, -4.256], [2.007, 2.007, -4.256], [2.007, 6.022, -4.256], [0.0, 10.037, -2.844], [0.0, 2.007, -2.844], [0.0, 6.022, -2.844], [4.015, 10.037, -2.844], [4.015, 2.007, -2.844], [4.015, 6.022, -2.844], [0.0, 0.0, -1.422], [8.029, 4.015, -1.422], [8.029, 8.029, -1.422], [4.015, 12.044, -1.422], [4.015, 4.015, -1.422], [4.015, 8.029, -1.422], [6.022, 0.0, 0.0], [6.022, 4.015, 0.0], [6.022, 8.029, 0.0], [2.007, 0.0, 0.0], [2.007, 4.015, 0.0], [2.007, 8.029, 0.0], [6.022, 10.037, 1.411], [6.022, 2.007, 1.411], [6.022, 6.022, 1.411], [2.007, 10.037, 1.411], [2.007, 2.007, 1.411], [2.007, 6.022, 1.411], [0.0, 10.037, 2.822], [0.0, 2.007, 2.822], [0.0, 6.022, 2.822], [4.015, 10.037, 2.822], [4.015, 2.007, 2.822], [4.015, 6.022, 2.822], [0.0, 0.0, 4.245], [8.029, 4.015, 4.245], [8.029, 8.029, 4.245], [4.015, 12.044, 4.245], [4.015, 4.015, 4.245], [4.015, 8.029, 4.245], [6.015, -0.079, 5.678], [6.016, 4.02, 5.66], [6.039, 8.065, 5.708], [2.011, -0.069, 5.688], [1.999, 4.041, 5.641], [2.018, 8.089, 5.706], [1.94, 1.998, 6.946], [5.928, 1.967, 6.967], [2.01, 6.055, 7.032], [6.045, 6.036, 7.048], [6.017, 10.025, 7.234], [2.109, 10.037, 7.254], [7.965, 1.896, 8.356], [4.024, 6.076, 8.415], [3.89, 2.011, 8.394], [0.023, 5.946, 8.465], [0.053, 10.033, 8.71], [4.099, 10.182, 8.797], [4.046, 4.044, 9.715], [8.022, 3.862, 9.788], [0.878, 0.098, 9.902], [4.099, 7.97, 9.919], [0.019, 7.857, 9.974], [5.853, 0.845, 10.21], [2.965, 1.171, 10.723], [2.056, 3.613, 11.192], [5.988, 3.711, 11.198], [6.036, 7.782, 11.539], [2.056, 7.826, 11.513], [3.567, 10.456, 11.85], [8.017, 9.893, 12.353], [7.965, 0.649, 12.285], [4.092, 5.446, 12.613], [0.079, 5.466, 12.616], [5.79, 11.757, 13.125], [2.152, 2.1, 13.737], [6.216, 2.487, 13.802], [6.084, 8.096, 14.378], [2.246, 8.08, 14.377], [2.237, 11.063, 14.945], [2.19, 5.193, 15.189], [6.183, 5.209, 15.217], [6.251, 11.059, 15.344], [4.156, 3.762, 15.614], [0.202, 3.795, 15.641], [0.22, 9.704, 15.661], [4.194, 9.752, 15.829], [4.188, 6.687, 17.09], [4.192, 0.758, 16.791], [0.184, 6.69, 17.057], [0.219, 0.772, 16.818], [2.19, 3.952, 18.066], [2.186, 10.029, 18.039], [6.203, 3.948, 18.062], [6.207, 10.008, 18.117], [2.197, 1.001, 19.174], [2.185, 6.853, 19.398], [6.208, 1.026, 19.225], [6.21, 6.868, 19.393], [4.205, 11.666, 19.718], [4.206, 5.491, 19.974], [0.185, 11.653, 19.707], [0.178, 5.491, 19.986], [4.193, 8.528, 20.962], [4.187, 2.563, 21.108], [0.189, 8.556, 20.932], [0.197, 2.555, 21.103], [2.187, 5.726, 22.521], [2.197, 11.852, 21.997], [6.212, 5.747, 22.504], [6.204, 11.861, 22.038]]}, "structure_relaxed_in_r2scan": {"lattice_angstrom": [[8.029, 0.0, 0.0], [0.0, 12.044, 0.0], [-1.83, -1.609, 39.04]], "species": ["Si", "Si", "Si", "As", "Si", "Si", "Si", "Si", "Si", "Ca", "Ca", "Ca", "Ca", "Ca", "Ca", "Ca", "Ca", "As", "As", "As", "As", "As", "As", "Al", "Al", "Al", "Al", "Al", "Al", "As", "As", "As", "As", "As", "As", "Ga", "Ga", "Ga", "Ga", "Ga", "Ga", "As", "As", "As", "As", "As", "As", "Al", "Al", "Al", "Al", "Al", "Al", "As", "As", "As", "As", "As", "As", "Ga", "Ga", "Ga", "Ga", "Ga", "Ga", "As", "As", "As", "As", "As", "As", "Al", "Al", "Al", "Al", "Al", "Al", "As", "As", "As", "As", "As", "As", "Ga", "Ga", "Ga", "Ga", "Ga", "Ga", "As", "As", "As", "As", "As", "As", "Al", "Al", "Al", "Al", "Al", "Al", "As", "As", "As", "As", "As", "As", "Ga", "Ga", "Ga", "Ga", "Ga", "Ca", "Ga", "As", "As", "As", "As", "Ca", "Ca", "As", "Ca", "Ca", "As", "Ca", "Ca", "Ca", "Ca", "Si", "Si", "Si", "Si", "Si", "Si", "Si", "Si", "Ca", "Ca", "Ca", "Ca", "Ca", "Ca", "Ca", "Ca", "Si", "Si", "Si", "Si", "Si", "Si", "Si", "Si", "Ca", "Ca", "Ca", "Ca", "Ca", "Ca", "Ca", "Ca"], "cartesian_positions_angstrom": [[8.017, 10.562, -15.82], [4.038, 10.552, -15.824], [4.05, 4.281, -15.479], [8.004, 4.323, -15.432], [5.984, 2.814, -15.152], [2.059, 2.882, -15.134], [6.028, 9.214, -15.132], [2.011, 9.315, -15.278], [2.01, 7.548, -13.876], [2.018, 12.132, -14.408], [6.021, 12.079, -14.365], [8.021, 2.376, -12.671], [-0.05, 5.924, -12.619], [4.028, 2.389, -12.662], [4.07, 5.905, -12.649], [4.058, 9.713, -12.699], [-0.042, 9.72, -12.699], [2.007, 12.086, -11.559], [6.024, 12.027, -11.518], [6.021, 7.928, -11.394], [6.03, 4.058, -11.329], [2.005, 4.078, -11.384], [2.007, 8.01, -11.351], [6.026, 1.972, -9.952], [2.006, 2.019, -9.961], [6.023, 10.013, -9.975], [2.006, 10.153, -9.977], [6.022, 6.028, -9.831], [2.01, 5.981, -9.857], [4.013, 1.993, -8.535], [0.004, 1.991, -8.531], [4.012, 10.05, -8.549], [8.032, 10.049, -8.546], [4.008, 6.029, -8.453], [8.038, 6.031, -8.454], [4.016, -0.002, -7.106], [8.03, 12.041, -7.103], [4.012, 3.996, -7.091], [4.006, 8.056, -7.091], [8.034, 3.997, -7.091], [0.01, 8.056, -7.09], [6.022, -0.001, -5.674], [6.023, 4.007, -5.669], [6.022, 8.041, -5.673], [2.009, -0.003, -5.674], [2.008, 4.004, -5.664], [2.008, 8.04, -5.661], [6.022, 10.037, -4.256], [6.022, 2.007, -4.256], [6.022, 6.022, -4.256], [2.007, 10.037, -4.256], [2.007, 2.007, -4.256], [2.007, 6.022, -4.256], [0.0, 10.037, -2.844], [0.0, 2.007, -2.844], [0.0, 6.022, -2.844], [4.015, 10.037, -2.844], [4.015, 2.007, -2.844], [4.015, 6.022, -2.844], [0.0, 0.0, -1.422], [8.029, 4.015, -1.422], [8.029, 8.029, -1.422], [4.015, 12.044, -1.422], [4.015, 4.015, -1.422], [4.015, 8.029, -1.422], [6.022, 0.0, 0.0], [6.022, 4.015, 0.0], [6.022, 8.029, 0.0], [2.007, 0.0, 0.0], [2.007, 4.015, 0.0], [2.007, 8.029, 0.0], [6.022, 10.037, 1.411], [6.022, 2.007, 1.411], [6.022, 6.022, 1.411], [2.007, 10.037, 1.411], [2.007, 2.007, 1.411], [2.007, 6.022, 1.411], [0.0, 10.037, 2.822], [0.0, 2.007, 2.822], [0.0, 6.022, 2.822], [4.015, 10.037, 2.822], [4.015, 2.007, 2.822], [4.015, 6.022, 2.822], [0.0, 0.0, 4.245], [8.029, 4.015, 4.245], [8.029, 8.029, 4.245], [4.015, 12.044, 4.245], [4.015, 4.015, 4.245], [4.015, 8.029, 4.245], [6.016, -0.075, 5.666], [6.014, 4.028, 5.649], [6.036, 8.072, 5.693], [2.012, -0.067, 5.677], [1.999, 4.044, 5.635], [2.017, 8.088, 5.692], [1.952, 2.001, 6.961], [5.929, 1.976, 6.969], [2.01, 6.056, 7.049], [6.046, 6.043, 7.061], [6.016, 10.028, 7.238], [2.119, 10.036, 7.256], [7.958, 1.917, 8.344], [4.026, 6.089, 8.433], [3.908, 2.024, 8.388], [0.023, 5.956, 8.481], [0.054, 10.019, 8.67], [4.099, 10.202, 8.779], [4.057, 4.052, 9.728], [8.031, 3.865, 9.806], [0.834, 0.08, 9.862], [4.113, 7.996, 9.939], [0.022, 7.876, 9.992], [5.833, 0.874, 10.26], [2.918, 1.156, 10.703], [2.078, 3.598, 11.196], [6.004, 3.716, 11.209], [6.05, 7.808, 11.536], [2.072, 7.835, 11.499], [3.583, 10.464, 11.898], [8.05, 9.892, 12.435], [8.023, 0.649, 12.228], [4.12, 5.452, 12.663], [0.094, 5.477, 12.666], [5.855, 11.768, 13.056], [2.145, 2.105, 13.788], [6.225, 2.458, 13.824], [6.082, 8.086, 14.41], [2.241, 8.07, 14.395], [2.236, 11.079, 14.92], [2.177, 5.201, 15.178], [6.181, 5.217, 15.198], [6.232, 11.098, 15.31], [4.155, 3.759, 15.616], [0.198, 3.775, 15.649], [0.205, 9.742, 15.642], [4.193, 9.793, 15.82], [4.19, 6.681, 17.062], [4.187, 0.788, 16.787], [0.174, 6.688, 17.033], [0.213, 0.8, 16.802], [2.185, 3.921, 18.064], [2.182, 9.998, 18.034], [6.199, 3.912, 18.059], [6.202, 9.969, 18.122], [2.196, 0.977, 19.169], [2.178, 6.843, 19.391], [6.202, 1.001, 19.2], [6.209, 6.852, 19.389], [4.199, 11.635, 19.724], [4.196, 5.47, 19.978], [0.182, 11.635, 19.708], [0.177, 5.463, 19.982], [4.188, 8.532, 20.948], [4.185, 2.567, 21.091], [0.189, 8.561, 20.911], [0.193, 2.564, 21.089], [2.184, 5.704, 22.499], [2.186, 11.832, 22.008], [6.208, 5.738, 22.482], [6.208, 11.853, 22.038]]}}], "notes_on_the_results": {"notes": ["in cells 1, 2 and 3 the two interfaces together are rich in the semiconductor's anions, as the search could choose among a face's endings and add atoms; a real contact with fewer to draw on could have another barrier", "at electron barriers under 0.18 eV the Fermi level is inside r²SCAN's own conduction band, whose electrons may hold the barrier up", "at hole barriers under 0.09 eV the Fermi level is inside r²SCAN's own valence band, whose holes may hold the barrier up", "in all of its cells the two crystals have mixed, so the interface isn't abrupt: the barrier there is that of the mixed layer found, and not of the contact's own crystal and face, and the interface energy includes the heat of that reaction, as far as this thin cell and short search let it go", "the search could add or remove atoms at the chemical potentials given, as if from a reservoir, and the interface energy includes what that gained; had the two crystals been their only source, with pure elements left over or the alloy's proportions shifted, the same cells would give 0.28 J/m², or less if those elements reacted in turn", "along (001) this ordered alloy is a stack of pure planes, and the search tried only three of each face's four endings, so which parent compound's layer meets the contact, and a surplus of up to a plane, may come from that limit or from only a slight preference"]}, "run_times": ["structure search with the learned potential PET-MAD, 4 runs (80 to 160 atoms): 409 to 769 s each on 16 vCPUs (AMD EPYC).", "r²SCAN relaxation in our DFT code, 3 runs (80 to 160 atoms): 71 to 151 s each on 16 vCPUs (AMD EPYC).", "r²SCAN single point in our DFT code (109 atoms): 248 s on 16 vCPUs (AMD EPYC).", "r²SCAN single point in our DFT code, 2 runs (80 to 160 atoms): 154 to 193 s each on 16 vCPUs (AMD EPYC)."]}